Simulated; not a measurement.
{"material": "amorphous SiO₂/largely crystalline HfO₂ with an oxide layer of 75% Ag and 25% B", "family": "dipole layers between amorphous silica and largely crystalline hafnia", "design": {"dopant": "B", "codopant": "Ag", "share": 75}, "added_cations_1e14_per_cm2": {"Ag": 5.44, "B": 1.81}, "method": "Learned potentials made this structure. NEP89 quenched the two films, and PET-MAD relaxed them, and then, with every mass set to 25 u, melted the middle of the stack at 5000 K, held it at 3200 K for 4.5 ps, cooled it to 1400 K in 9 ps and then to 100 K, and relaxed it. r²SCAN at 500 eV (PAW, Γ point, dipole correction) then relaxed it for up to 12 steps, towards 0.12 eV/Å. Atoms tagged 0 stayed where the potentials put them, and those tagged 2 moved as one body. The undoped stacks' and crystalline oxides' values were calculated beforehand in the DFT code, with the same PAW files. A threshold shift is the vacuum step of a blank, which is the same stack with a layer of HfO₂, less this stack's.", "check_against_measurements": "This method missed its check: for six elements, differences between mean shifts were 0.32 V off, where 0.25 was allowed and predicting no change gives 0.44. That supports a large change's direction, and not its size. The other quantities are unchecked. No measured shift was compared for Ag. No measured shift was compared for B.", "limits": "There is no silicon channel, gate metal or fixed charge, and the layer was put at the interface by hand. The potentials have no explicit long-range electrostatics. PET-MAD's energies favour large dipoles more than r²SCAN's do, so it probably exaggerates differences between layers. The slab's free faces can set its gap. The melt's height is fixed by an assumed volume for each oxide, which the added thickness mostly repeats.", "note": "This is one small glass. Its step scatters from glass to glass by 0.6 to 1.2 V, depending on the layer, so only the mean of many is a prediction. A state's shares are as the DFT code divides it among the atoms, and another division would give other shares.", "zero_of_the_shifts": "The blank only adds HfO₂ to HfO₂, which should shift nothing, yet its vacuum step lies 0.26 ± 0.05 V from that of the stack with no layer, for an unknown cause. So the zero of these shifts is unsure by about that much, and those from the blank were mostly more negative than the measured ones.", "threshold_shift_of_all_cells_V": {"mean": -0.777, "standard_error": 0.094, "cells": 124, "mean_from_the_stack_with_no_layer": -0.51}, "r2SCAN": {"vacuum_step_hafnia_less_silica_eV": 0.884, "slab_gap_eV": 1.17, "highest_filled_state_shares": {"Si": 0.0, "O": 0.69, "Hf": 0.03, "Ag": 0.28, "B": 0.0}, "lowest_empty_state_shares": {"Si": 0.01, "O": 0.35, "Hf": 0.02, "Ag": 0.61, "B": 0.01}, "threshold_shift_V": -2.796, "largest_force_left_eV_per_angstrom": 0.102, "dopants": {"Ag": {"effective_coordination_number": 3.4, "oxygen_bond_angstrom": 2.387, "share_of_its_oxygens_on_Si": 0.73, "share_of_its_oxygens_on_Hf": 0.45}, "B": {"effective_coordination_number": 2.96, "oxygen_bond_angstrom": 1.369, "share_of_its_oxygens_on_Si": 0.17, "share_of_its_oxygens_on_Hf": 0.83}}, "Si_O_Si_bridges": 44, "oxygens_on_one_Si": 9, "O_O_bonds": 0}, "structure_from_the_learned_potentials": {"cell_angstrom": [10.5, 10.5, 28.0], "elements": "Si Si O O O O Si Si O Si Si Si O O Si O O O O O Si Si Si O Si Si O O Si Si O Si O O O O O Si Si O O O O O O O O O O O Si O Si O O O Si O O O Si O O O O O O O O Si Si O O O O O O O O Hf Hf O Hf Hf O O Hf O O Hf Hf O O O Hf O O O O O O O Hf O O Hf Hf Hf Hf O O Hf Hf O O O Hf Hf O O O O O O Hf O O Hf Hf O O O O Hf O O Hf O O O Hf O Hf O Ag Ag Ag Ag O O O B O Ag O O Ag B", "tags": "01010001011101111101010101100000111011110001101110110101101000011001101012222211222222211221121212121111111222211221222111212212121221111122111111111111111111", "positions_angstrom": [[0.085, 1.847, 6.081], [0.989, 8.123, 9.113], [5.733, 1.923, 8.744], [1.446, 2.802, 11.199], [9.48, 2.924, 5.45], [9.494, 8.159, 6.021], [8.336, 3.964, 6.077], [0.588, 9.053, 11.975], [6.788, 7.422, 5.791], [3.037, 2.52, 11.107], [6.911, 1.897, 9.923], [4.214, 2.297, 13.797], [6.843, 3.628, 5.502], [5.646, 6.556, 11.745], [4.41, 7.397, 11.16], [4.799, 3.161, 14.98], [4.207, 8.831, 11.83], [9.534, 9.332, 12.257], [8.656, 5.58, 5.972], [7.923, 7.252, 12.857], [0.212, 9.227, 6.372], [0.231, 3.874, 11.069], [4.4, 2.756, 8.349], [5.492, 0.79, 16.147], [8.275, 7.118, 6.453], [8.662, 7.042, 9.593], [1.185, 9.02, 10.451], [4.267, 8.167, 5.01], [3.259, 9.254, 5.76], [3.869, 7.798, 8.128], [1.657, 8.867, 5.649], [5.261, 3.991, 5.763], [9.481, 3.586, 12.056], [8.157, 5.699, 10.211], [2.401, 8.687, 16.93], [4.216, 2.88, 5.138], [0.868, 5.273, 11.53], [6.779, 0.735, 12.931], [6.65, 6.254, 13.024], [3.654, 3.202, 9.713], [1.594, 2.156, 5.532], [10.28, 0.24, 5.885], [2.362, 7.375, 8.556], [4.725, 7.759, 9.525], [1.269, 10.278, 12.758], [8.092, 7.309, 8.073], [8.36, 1.609, 9.221], [3.278, 0.935, 11.114], [5.912, 6.416, 14.432], [3.715, 9.208, 7.33], [7.858, 3.549, 12.062], [8.084, 8.346, 10.42], [5.203, 6.975, 5.689], [7.208, 4.73, 12.919], [8.313, 3.641, 7.657], [7.017, 9.644, 12.606], [8.095, 8.622, 12.024], [0.012, 2.103, 7.683], [10.308, 7.08, 9.419], [4.516, 6.73, 7.129], [3.172, 1.799, 5.809], [5.078, 5.465, 5.063], [3.427, 1.845, 7.42], [3.788, 3.129, 12.439], [10.121, 3.695, 9.58], [3.462, 0.288, 5.252], [4.916, 3.97, 7.375], [7.069, 3.357, 10.63], [6.51, 0.864, 11.055], [9.313, 2.744, 8.551], [1.852, 6.267, 12.346], [0.502, 9.185, 7.991], [8.549, 9.712, 19.318], [4.391, 4.274, 21.178], [1.914, 2.518, 22.935], [4.723, 6.023, 22.989], [9.973, 2.516, 22.99], [1.914, 6.021, 22.936], [8.255, 2.489, 19.323], [5.622, 6.449, 16.412], [3.28, 9.52, 21.462], [7.163, 9.522, 22.934], [5.868, 7.769, 22.564], [0.617, 4.266, 22.565], [4.391, 0.771, 21.178], [1.863, 7.771, 20.977], [0.616, 7.767, 22.564], [5.156, 1.003, 13.228], [3.161, 1.016, 17.192], [0.619, 0.766, 22.565], [8.531, 9.519, 21.462], [1.0, 7.64, 12.628], [5.459, 6.909, 18.601], [9.643, 0.768, 21.177], [2.147, 7.186, 15.423], [7.113, 7.767, 20.977], [3.135, 8.958, 14.44], [1.914, 9.519, 22.935], [3.158, 9.511, 19.34], [7.165, 6.022, 22.937], [2.815, 3.816, 17.045], [3.105, 2.493, 19.414], [7.231, 4.137, 18.667], [7.623, 2.16, 12.882], [5.81, 2.398, 18.518], [3.59, 7.703, 18.43], [1.888, 4.187, 18.813], [3.28, 6.023, 21.463], [5.866, 0.769, 22.565], [4.722, 9.52, 22.989], [7.161, 2.519, 22.934], [6.957, 0.798, 18.866], [9.526, 6.173, 17.344], [9.974, 6.017, 22.987], [1.863, 4.27, 20.979], [3.019, 1.28, 14.282], [8.53, 2.517, 21.463], [8.531, 6.018, 21.462], [4.72, 2.523, 22.99], [5.707, 4.543, 17.242], [7.323, 0.538, 14.58], [7.718, 0.72, 16.919], [9.641, 4.265, 21.178], [8.461, 4.403, 17.095], [3.28, 2.522, 21.462], [7.113, 0.769, 20.978], [0.799, 2.394, 18.412], [5.866, 4.271, 22.566], [3.829, 9.917, 16.108], [7.111, 4.271, 20.979], [8.113, 5.956, 19.285], [1.863, 0.772, 20.977], [9.642, 7.768, 21.175], [7.194, 7.904, 18.784], [7.494, 7.076, 16.918], [2.981, 5.989, 19.308], [4.49, 2.785, 16.981], [9.551, 8.046, 18.178], [4.392, 7.772, 21.176], [9.973, 9.517, 22.989], [1.982, 0.783, 18.849], [0.317, 5.274, 18.458], [3.252, 10.263, 12.857], [0.346, 6.617, 15.912], [10.2, 1.051, 14.257], [1.2, 2.846, 15.76], [6.314, 5.254, 9.111], [8.871, 3.263, 15.239], [0.303, 10.114, 18.54], [5.0, 8.48, 16.672], [2.382, 5.917, 13.807], [9.755, 9.295, 18.654], [3.512, 6.403, 16.59], [9.712, 1.616, 17.237], [6.055, 9.573, 18.887], [3.059, 6.53, 11.266], [4.901, 10.181, 9.878], [6.842, 0.666, 15.84]]}, "structure_after_r2SCAN": {"cell_angstrom": [10.5, 10.5, 28.0], "elements": "Si Si O O O O Si Si O Si Si Si O O Si O O O O O Si Si Si O Si Si O O Si Si O Si O O O O O Si Si O O O O O O O O O O O Si O Si O O O Si O O O Si O O O O O O O O Si Si O O O O O O O O Hf Hf O Hf Hf O O Hf O O Hf Hf O O O Hf O O O O O O O Hf O O Hf Hf Hf Hf O O Hf Hf O O O Hf Hf O O O O O O Hf O O Hf Hf O O O O Hf O O Hf O O O Hf O Hf O Ag Ag Ag Ag O O O B O Ag O O Ag B", "tags": "01010001011101111101010101100000111011110001101110110101101000011001101012222211222222211221121212121111111222211221222111212212121221111122111111111111111111", "positions_angstrom": [[0.085, 1.847, 6.081], [0.965, 8.073, 9.08], [5.733, 1.923, 8.744], [1.535, 2.914, 11.286], [9.48, 2.924, 5.45], [9.494, 8.159, 6.021], [8.336, 3.964, 6.077], [0.618, 8.967, 12.037], [6.788, 7.422, 5.791], [3.107, 2.578, 11.083], [6.938, 1.852, 9.877], [4.35, 2.306, 13.674], [6.843, 3.628, 5.502], [5.675, 6.559, 11.634], [4.422, 7.399, 11.081], [5.01, 3.007, 14.91], [4.166, 8.846, 11.697], [9.576, 9.172, 12.454], [8.656, 5.58, 5.972], [7.939, 7.123, 12.831], [0.212, 9.227, 6.372], [0.253, 3.892, 11.101], [4.4, 2.756, 8.349], [5.743, 0.592, 16.044], [8.275, 7.118, 6.453], [8.728, 6.963, 9.543], [1.062, 8.9, 10.471], [4.267, 8.167, 5.01], [3.259, 9.254, 5.76], [3.869, 7.798, 8.128], [1.657, 8.867, 5.649], [5.261, 3.991, 5.763], [9.51, 3.573, 12.106], [8.173, 5.636, 10.153], [2.621, 8.51, 16.77], [4.216, 2.88, 5.138], [0.816, 5.346, 11.5], [6.819, 0.628, 12.786], [6.628, 6.168, 12.922], [3.65, 3.27, 9.673], [1.594, 2.156, 5.532], [10.28, 0.24, 5.885], [2.362, 7.375, 8.556], [4.775, 7.752, 9.472], [1.29, 10.244, 12.73], [8.092, 7.309, 8.073], [8.368, 1.56, 9.155], [3.285, 0.984, 11.039], [5.841, 6.31, 14.286], [3.715, 9.208, 7.33], [7.883, 3.479, 12.024], [8.311, 8.275, 10.433], [5.203, 6.975, 5.689], [7.167, 4.642, 12.833], [8.313, 3.641, 7.657], [7.017, 9.524, 12.457], [8.16, 8.499, 12.031], [0.012, 2.103, 7.683], [10.349, 6.936, 9.252], [4.516, 6.73, 7.129], [3.172, 1.799, 5.809], [5.078, 5.465, 5.063], [3.427, 1.845, 7.42], [4.047, 3.164, 12.302], [10.125, 3.633, 9.63], [3.462, 0.288, 5.252], [4.916, 3.97, 7.375], [7.134, 3.302, 10.578], [6.53, 0.799, 10.99], [9.313, 2.744, 8.551], [1.941, 6.219, 12.282], [0.502, 9.185, 7.991], [8.781, 9.541, 19.063], [4.661, 4.089, 20.929], [2.184, 2.334, 22.687], [4.993, 5.839, 22.741], [10.243, 2.332, 22.741], [2.184, 5.836, 22.687], [8.54, 2.289, 19.048], [5.782, 6.207, 16.277], [3.55, 9.336, 21.214], [7.433, 9.338, 22.685], [6.138, 7.585, 22.315], [0.887, 4.081, 22.316], [4.661, 0.587, 20.93], [2.133, 7.587, 20.728], [0.886, 7.583, 22.315], [5.209, 0.908, 13.18], [3.35, 0.842, 16.928], [0.889, 0.582, 22.316], [8.801, 9.335, 21.214], [1.185, 7.615, 12.716], [5.683, 6.698, 18.43], [9.913, 0.584, 20.929], [2.347, 7.051, 15.27], [7.383, 7.582, 20.728], [3.335, 8.957, 14.314], [2.184, 9.334, 22.687], [3.423, 9.38, 19.082], [7.435, 5.838, 22.688], [3.031, 3.67, 16.829], [3.339, 2.308, 19.11], [7.468, 3.945, 18.478], [7.654, 2.072, 12.8], [6.044, 2.215, 18.416], [3.814, 7.504, 18.275], [2.126, 4.064, 18.574], [3.55, 5.838, 21.214], [6.136, 0.585, 22.316], [4.992, 9.335, 22.74], [7.431, 2.334, 22.686], [7.151, 0.592, 18.68], [9.723, 5.994, 17.111], [10.244, 5.833, 22.738], [2.133, 4.085, 20.731], [2.992, 1.454, 14.013], [8.8, 2.332, 21.215], [8.8, 5.833, 21.213], [4.99, 2.339, 22.742], [5.919, 4.334, 17.122], [7.5, 0.368, 14.401], [7.994, 0.626, 16.707], [9.911, 4.081, 20.93], [8.671, 4.21, 16.847], [3.55, 2.338, 21.214], [7.383, 0.585, 20.729], [1.051, 2.195, 18.032], [6.135, 4.087, 22.317], [4.107, 9.69, 16.01], [7.38, 4.087, 20.731], [8.379, 5.771, 19.028], [2.133, 0.588, 20.729], [9.911, 7.584, 20.926], [7.416, 7.701, 18.561], [7.678, 6.835, 16.688], [3.218, 5.772, 19.08], [4.662, 2.612, 16.925], [9.755, 7.886, 17.887], [4.662, 7.587, 20.927], [10.243, 9.333, 22.74], [2.218, 0.548, 18.63], [0.533, 5.082, 18.191], [3.267, 10.284, 12.778], [0.545, 6.478, 15.683], [9.996, 0.555, 14.432], [1.512, 2.25, 15.615], [6.285, 5.239, 9.127], [9.116, 3.154, 14.997], [0.534, 9.926, 18.295], [5.233, 8.234, 16.523], [2.588, 5.77, 13.659], [9.969, 9.122, 18.391], [3.678, 6.225, 16.446], [9.827, 1.561, 17.182], [6.276, 9.377, 18.641], [3.082, 6.504, 11.143], [4.798, 10.228, 9.757], [7.064, 0.524, 15.678]]}, "run_times": ["melt and quench of 2 cells with the learned potential PET-MAD, 64 runs (158 atoms): 3,214 to 6,331 s each on 4 vCPUs (AMD EPYC, Intel Xeon).", "r²SCAN relaxation, 126 runs (158 atoms): 135 to 856 s each on 16 vCPUs (AMD EPYC, Intel Xeon).", "HSE06 single point, 4 runs (158 atoms): 378 to 540 s each on 16 vCPUs (AMD EPYC)."]}